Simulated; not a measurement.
{"formula": "C7H7N3OS", "space_group": "P-1", "property": "orbital make-up of the electronic states", "method": {"name": "r²SCAN+rVV10, with Löwdin's projections of the states", "program": "our DFT code", "known_error": "In our tests on 61 crystals, our DFT code and VASP agreed within 0.05 eV on a centre and 1 point on a share nine times in ten, but another choice of orbitals often changes a share by 10 to 60% of itself, and typically moves a centre by 0.1 eV, or by 0.3 for an early metal's d and 0.7 for a metal's p."}, "notes": ["Our DFT code projects the states on free atoms' orbitals, made orthogonal by Löwdin's method, and our own script averages over energy, so counts and shares are approximate.", "A shell's centre is the mean energy of the middle 80% of its filled states, over all its element's atoms, and its marks are the means around their 10% and 90% points. Its count includes its share of the bonds, so a formally empty shell has one too.", "What a shell has below the lowest energy that is counted, as in the 2s bands of N, O and F, is left out, so its count can be short.", "Energies are from the valence-band top, and states are counted down to −12 eV. A shell may have gaps between its marks, so its centre is a mean and needn't be a level. Weight in a distant band can pull a mark far out, and the centre too.", "The shares of the highest filled and the lowest empty state are means over any states that are degenerate with them. Those within 0.3 eV can differ, since a flatter band nearby can outweigh that state.", "The rest of the states lies in shells that aren't named, such as most elements' outer s, or in no orbital, as between the atoms.", "The remaining notes are on the crystal's structure and ground state.", "In a crystal of molecules, the gap in r²SCAN+rVV10 was typically 35 to 45% narrower than by G₀W₀ in our tests."], "values": {"filled_shells": {"C 2p": {"electrons_per_atom": 2.6, "centre_eV": -5.12, "lower_mark_eV": -9.2, "upper_mark_eV": -1.6}, "H 1s": {"electrons_per_atom": 0.6, "centre_eV": -5.04, "lower_mark_eV": -9.2, "upper_mark_eV": -3.1}, "O 2p": {"electrons_per_atom": 4.7, "centre_eV": -3.02, "lower_mark_eV": -6.5, "upper_mark_eV": -0.4}, "N 2p": {"electrons_per_atom": 3.4, "centre_eV": -4.5, "lower_mark_eV": -9.9, "upper_mark_eV": -0.8}, "S 3p": {"electrons_per_atom": 3.8, "centre_eV": -3.58, "lower_mark_eV": -7.7, "upper_mark_eV": -1.1}}, "shares_within_0.3_eV_of_the_valence_band_top_percent": {"C 2p": 35, "N 2p": 34, "O 2p": 25, "H 1s": 3, "S 3p": 1, "the rest": 1}, "shares_within_0.3_eV_of_the_conduction_band_bottom_percent": {"C 2p": 48, "N 2p": 34, "S 3p": 11, "H 1s": 2, "O 2p": 1, "the rest": 5}, "shares_of_the_highest_filled_state_percent": {"N 2p": 38, "C 2p": 32, "O 2p": 23, "S 3p": 3, "H 1s": 3, "the rest": 1}, "shares_of_the_lowest_empty_state_percent": {"C 2p": 48, "N 2p": 34, "S 3p": 10, "H 1s": 2, "O 2p": 1, "the rest": 5}}, "structure": {"cell": {"a": 6.873, "b": 6.963, "c": 8.825, "alpha": 69.73, "beta": 74.73, "gamma": 86.01}, "sites": [["C", "2i", 0.0652, 0.3581, 0.2774], ["C", "2i", 0.0683, 0.765, 0.4169], ["C", "2i", 0.0865, 0.253, 0.441], ["C", "2i", 0.1576, 0.0627, 0.7101], ["C", "2i", 0.2333, 0.3764, 0.1267], ["C", "2i", 0.2558, 0.6669, 0.4378], ["C", "2i", 0.2553, 0.9453, 0.8444], ["H", "2i", 0.1445, 0.897, 0.965], ["H", "2i", 0.1827, 0.4474, 0.0132], ["H", "2i", 0.2911, 0.2251, 0.1294], ["H", "2i", 0.3279, 0.8103, 0.8205], ["H", "2i", 0.3562, 0.4692, 0.1255], ["H", "2i", 0.3827, 0.4918, 0.628], ["H", "2i", 0.372, 0.0408, 0.8491], ["O", "2i", 0.4068, 0.6617, 0.3249], ["N", "2i", 0.0269, 0.8729, 0.2677], ["N", "2i", 0.1064, 0.5559, 0.7412], ["N", "2i", 0.2549, 0.5707, 0.6033], ["S", "2i", 0.2943, 0.1323, 0.4992]], "relaxed_in": "r²SCAN+rVV10", "starting_structure": "a measured one from the Crystallography Open Database"}, "ground_state": {"method": "r²SCAN+rVV10", "program": "our DFT code", "energy_above_hull_meV_per_atom": 211, "magnetic_order": "none"}, "run_times": {"this_property": ["Our DFT code, r²SCAN+rVV10 single point with density of states (38 atoms, 48 k-points, 567-point k-mesh for the density of states): 78 s on 16 vCPUs (AMD EPYC)."]}}